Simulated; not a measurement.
{"step": "Si2* → 2 Si*", "face": "Al₃Ta(110)", "about": "Part of a survey of atoms and small clusters of C, B, Si and P, some with N or O, which a precursor or co-reactant might leave in the thermal atomic layer deposition of Al3Ta on itself. The slab was cut from the crystal at rev-vdW-DF2's lattice (a = 3.846, c = 8.550 Å), and is 8.1 Å thick, with its lowest 57% of atoms held and Al outermost. In rev-vdW-DF2 it had the lowest surface energy of 23 endings of 9 low-index faces that aren't polar, each in its smallest cell, at chemical potentials midway between those of the film's equilibria with its two neighbouring solids. In rev-vdW-DF2's tests of this slab with Cl, CO and an adatom, a finer k-mesh than the energies' moved an energy of adsorption by up to 0.01 eV (0.7%), a wider cell (where the site was the same) by 0.01 eV (0.6%), and more held layers by 0.04 eV (2.3%), where the percentages are of those energies' mean size.", "method": "Plane-wave PAW DFT in our DFT code. rev-vdW-DF2 made the structures and vibrations, from starts that learned potentials proposed, and r²SCAN+rVV10, optB88-vdW and RPBE are single points on those structures. optB88-vdW is close kin to rev-vdW-DF2, so their agreement shows little, and RPBE has no dispersion, so it binds large fragments too weakly. A star marks what is adsorbed. Each fragment is alone in its cell on a clean face, where a film that grows is crowded and rough. Energies are electronic, with no zero-point energy unless they say so. The slab is Al66Ta18, with its lowest 48 atoms held, in a cell of 1.40 nm² by 22.5 Å, with a dipole correction. Its k-mesh is 2×2 shifted for structures and 3×3 for energies, which are extrapolated from a Gaussian smearing of 0.2 eV. Each energy had a search for lower electronic states. rev-vdW-DF2's also tested for a magnet, and the other methods have spin only where it found one. Wavenumbers are with the slab held still, so by the reduced mass the stretch of a bond to one of its atoms is too low, by up to about half where that atom is much the lighter. Reactants and products are each at their lowest found, and apart, from runs that aren't among those timed here. Atoms count as bonded within 1.22 times the sum of their covalent radii plus 0.1 Å, and hollows of different stacking aren't told apart.", "search": "The learned potential PET-MAD began 18 scans and 40 guesses with the bonds half made, and refined the lowest, which it also tried at 24 other places. Another learned potential climbed from 32 copies of the lowest tops. DFT tried 2 of the lowest paths, and a lower one may exist. Moves between sites and conformers are taken to be faster than the step. One calculator jumped between all these structures, which is the likely cause of any warning on its trajectory's energy.", "known_errors": ["Against 15 barriers of small molecules on Ru, Rh, Ir and NiAl, derived from measurements (three are those of functionals that match molecular beams, one of them RPBE), the mean absolute error was 0.41 eV (46% of the mean size) in rev-vdW-DF2, 0.50 (55%) in r²SCAN+rVV10, 0.35 (39%) in optB88-vdW and 0.16 (18%) in RPBE. On average rev-vdW-DF2 put the 7 from the gas 0.56 eV (77%) too low, the 5 splittings on the surface 0.29 eV (31%) too low and the 3 recombinations 0.28 eV (22%) too high. In rev-vdW-DF2, 29 differences between them of over 0.2 eV (0.87 on average) were 58% off, and 86% had the right sign. So rev-vdW-DF2 missed our pass mark (0.2 eV and 25%, with differences under 50% off and 85% right in sign). RPBE met it. Trends between faces are barely tested. No measured case had a halogen, a precursor or a large ligand, or was on Mo or a silicide.", "No measured case had B, Si, P, a bare cluster or a C–C scission, and the error in an energy of formation grows with each atom.", "A random 162 steps were searched again on PET-MAD alone, about three times as hard and from another seed. In rev-vdW-DF2 its top was over 0.1 eV lower (about 14% of a typical barrier) in 24, and that much higher in 11. Only 10 of the lower ones were converged saddles that lead to the products, and those were at most 0.5 eV lower.", "As a test of the program alone, VASP made r²SCAN+rVV10 single points on the same structures for 1099 steps of smaller fragments without spin. Its barriers differed from our DFT code's by a mean 0.004 eV (0.6% of their mean size), and by at most 0.03."], "outcome": "The top is a saddle that was converged on DFT's forces, with a negative curvature along its mode. DFT relaxations from its two sides gave the structures before and after it. Those could stop at 0.05 eV/Å, so either may be a shelf and no true minimum.", "top_above_the_reactants_eV": {"rev-vdW-DF2": 0.71, "r²SCAN+rVV10": 0.75, "optB88-vdW": 0.72, "RPBE": 0.74, "range": "0.04 eV, 5% of their mean size (0.04 eV without RPBE)"}, "reaction_energy_eV": {"rev-vdW-DF2": 0.72, "r²SCAN+rVV10": 0.69, "optB88-vdW": 0.72, "RPBE": 0.65, "range": "0.07 eV, 10% of their mean size (0.03 eV without RPBE)", "signs": "agree"}, "rates": {"about": "By transition-state theory, at kT/h over the highest in free energy of the top and the two sides, with no tunnelling, diffusion or count of equivalent paths. Where two fragments meet, a constant is per site, and is to be multiplied by both coverages. The adsorbate's atoms vibrate harmonically on a rigid slab, with imaginary modes and those under 50 cm⁻¹ raised to that, which understates the entropy of what is loosely bound.", "°C": [200, 300, 400], "forward": {"rev-vdW-DF2_zero_point_change_to_the_top_eV": -0.02, "rev-vdW-DF2_prefactor_over_the_top_at_300_°C_per_s": "5.8e+12", "log10_rate_constant_per_s": {"rev-vdW-DF2": [5.4, 6.7, 7.6], "r²SCAN+rVV10": [4.9, 6.3, 7.3], "optB88-vdW": [5.3, 6.6, 7.6], "RPBE": [5.0, 6.4, 7.4], "range": [0.5, 0.4, 0.3], "range_without_RPBE": [0.5, 0.4, 0.3]}}, "backward": {"rev-vdW-DF2_zero_point_change_to_the_top_eV": 0.0, "rev-vdW-DF2_prefactor_over_the_top_at_300_°C_per_s": "1.1e+12", "log10_rate_constant_per_s": {"rev-vdW-DF2": [12.2, 12.2, 12.1], "r²SCAN+rVV10": [11.4, 11.5, 11.6], "optB88-vdW": [12.1, 12.1, 12.1], "RPBE": [11.1, 11.3, 11.4], "range": [1.1, 0.9, 0.7], "range_without_RPBE": [0.8, 0.7, 0.5]}}}, "in_rev-vdW-DF2": {"apart": {"Si2*": "Si to 3 Al and 1 Ta (×2)", "Si*": "Si to 5 Al"}, "along_the_path": {"before": {"eV_against_the_top_on_the_structures_mesh": -0.7, "parting_Si1–Si2_Å": 2.36, "bonded": "Si to 3 Al and 1 Ta (×2)"}, "top": {"eV_against_the_top_on_the_structures_mesh": 0.0, "parting_Si1–Si2_Å": 3.63, "bonded": "Si to 3 Al and 1 Ta (×2)"}, "after": {"eV_against_the_top_on_the_structures_mesh": -0.03, "parting_Si1–Si2_Å": 4.56, "bonded": "Si to 5 Al and 1 Ta (×2)"}}, "at_the_top": {"bonds_to_the_slab_Å": {"Si1–Al(s)": [2.5, 2.5, 2.55], "Si1–Ta(s)": [2.94], "Si2–Al(s)": [2.51, 2.51, 2.53], "Si2–Ta(s)": [2.98]}, "bader_charge_e": -2.57, "bader_charges_e": {"Si1": -1.29, "Si2": -1.28}, "work_function_eV": {"clean": 4.01, "with_it": 4.26}, "d_band_centre_of_the_bonded_atoms_when_clean_eV": 0.47, "largest_move_of_a_slab_atom_Å": 0.23, "wavenumbers_cm-1": "37i 71 226 237 255 263", "structure_Å": "Si1 0.00 0.00 1.09; Si2 -3.63 0.00 1.09; Ta(s) -1.78 0.00 -1.25; Al(s) 0.98 0.00 -1.26; Al(s) -0.43 -2.25 0.09; Al(s) -0.44 2.24 0.08; Al(s) -4.54 0.00 -1.27; Al(s) -3.13 2.24 0.08; Al(s) -3.13 -2.24 0.08"}}, "run_times": ["a search for a fragment's poses with the learned potential PET-MAD (86 atoms): 93 s on 16 vCPUs (AMD EPYC).", "a search for a step's saddles with the learned potential PET-MAD (86 atoms): 820 s on 16 vCPUs (AMD EPYC).", "rev-vdW-DF2 search for a saddle and its ends in our DFT code, with the learned potential PET-MAD choosing the steps, 2 runs (86 atoms): 352 to 1,067 s each on 16 vCPUs (Intel Xeon).", "rev-vdW-DF2 relaxation of a slab in our DFT code (84 atoms): 35 s on 16 vCPUs (AMD EPYC).", "rev-vdW-DF2 single point on a slab in our DFT code, with a search for lower electronic states, 3 runs (84 to 86 atoms): 15 to 190 s each on 16 vCPUs (AMD EPYC).", "r²SCAN+rVV10 single point on a slab in our DFT code, with a search for lower electronic states, 2 runs (84 to 86 atoms): 89 to 109 s each on 16 vCPUs (AMD EPYC).", "optB88-vdW single point on a slab in our DFT code, with a search for lower electronic states, 2 runs (84 to 86 atoms): 34 to 43 s each on 16 vCPUs (AMD EPYC).", "RPBE single point on a slab in our DFT code, with a search for lower electronic states, 2 runs (84 to 86 atoms): 25 to 47 s each on 16 vCPUs (AMD EPYC, Intel Xeon).", "searches for saddles and their ends with a learned potential, and not DFT (86 atoms): 18 s on one shared H100.", "rev-vdW-DF2 force constants of an adsorbate by finite differences in our DFT code (86 atoms): 326 s on 16 vCPUs (AMD EPYC)."]}